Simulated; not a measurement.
{"formula": "Hg2ZnTe3", "space_group": "Cc", "property": "point defect", "of": {"defect": "N on Te's site", "site": ["Te", "4a", 0.1163, 0.4261, 0.3588]}, "method": {"name": "HSE06 supercell at one k-point, with the atoms held where r²SCAN+rVV10 left them after a search in PBEsol, and corrected for its size", "program": "VASP 6.6.1, with our DFT code for the band gap and the permittivities, and pydefect 0.10.1 for the correction", "known_error": "Only two deep acceptors' levels were checked, which were 0.06 and 0.13 eV deeper than measured."}, "notes": ["Only the nearest neighbours are listed, so longer bonds may be left out.", "A shallow level's depth isn't the hybrid's own, since the model takes its mass and permittivity from the study in r²SCAN.", "The remaining notes are on the crystal's structure and ground state.", "With spin–orbit coupling a gap in r²SCAN+rVV10 is usually too narrow, so it needn't be nearer the real one than the gap without."], "caution": "Some of these results are doubtful; see the notes after them.", "values": {"host_band_gap_eV": 0.66, "stable_charges": [0, -1], "transition_levels": [{"charges": "0/-1", "above_valence_band_eV": 0.01, "below_conduction_band_eV": 0.65, "kind": "shallow acceptor"}]}, "structure": {"cell": {"a": 7.79, "b": 13.539, "c": 7.785, "beta": 109.25}, "sites": [["Hg", "4a", 0, 0.0847, 0], ["Hg", "4a", 0.0037, 0.2551, 0.4996], ["Zn", "4a", 0.0009, 0.42, 0.9984], ["Te", "4a", 0.1163, 0.4261, 0.3588], ["Te", "4a", 0.1212, 0.2603, 0.8824], ["Te", "4a", 0.1428, 0.0846, 0.3833]], "relaxed_in": "r²SCAN+rVV10", "starting_structure": "a calculated one from the Alexandria database"}, "ground_state": {"method": "r²SCAN+rVV10", "program": "our DFT code", "energy_above_hull_meV_per_atom": 5, "magnetic_order": "none"}, "notes_on_the_results": {"notes": ["Charges from +1 to −1 were calculated, in a supercell of 48 atoms whose images lie 11.9 Å apart. There, at one mean-value k-point, away from Γ, VASP relaxed twelve defect structures with PBEsol, and then, with r²SCAN+rVV10, the best at each charge that the defect held. A relaxation stops, often at its first step in the second functional, once it is predicted to gain under 4 meV more in the first or 8 meV in the second, and that gain is counted. One that runs out of steps may have up to 50 meV left. The size correction (after Kumagai and Oba) uses a static permittivity of 16.3 to 16.6 by axis, from our DFT code's perturbation theory with r²SCAN. That functional gives this crystal a direct gap of only 0.23 eV, so the permittivity is a rough one, from a coarse k-mesh that avoids the points of high symmetry. Of three sites it is on the one that is lowest at a charge of −1, by 0.17 and 0.24 eV in PBEsol. Its other charges were started only there, and on another site its levels may differ.", "VASP then ran HSE06 on three of the defect's structures and on the perfect cell, with the atoms held. Those are the states that were stable in r²SCAN or might become so, and the hybrid hasn't tested any other charge. The valence-band top is the perfect cell's highest level, moved by r²SCAN's step from its k-point to the true top, and the gap of 0.7 eV is HSE06's by our DFT code. Spin–orbit coupling is left out, and may narrow that gap by up to a few tenths of an eV.", "As the Fermi level rises through the gap, the defect's charge goes from 0 to −1. (0/−1) is shallow: no deeper state of its hole was found, and a hydrogen-like model with a calculated band mass of 0.29 free-electron masses binds it by roughly 0.014 eV. No positive state was found to be stable in the gap.", "Counting from the valence-band top, the study from r²SCAN+rVV10's energies, in the same gap, has (0/−1) shallow, about 0.014 eV from the valence-band top by a hydrogen-like model.", "At a charge of −1, it has 2 Zn at 1.96 Å and 2 Hg at 2.24 to 2.26 Å, where Te had 2 Zn at 2.65 Å and 2 Hg at 2.82 Å.", "These further numbers aren't settled. Another state at a charge of 0 isn't counted, since some of the charge is in a band. If it is counted, then by HSE06's own states, at 0 and −1, (0/−1) lies 0.03 eV above the valence-band top. The energy of so spread a hole depends on the cell. At its one k-point, the perfect crystal's highest filled level lies 0.12 eV below the valence-band top, and the hole gains up to 0.08 eV by exchange with itself.", "The remaining notes are on the crystal's structure and ground state.", "In r²SCAN+rVV10, a gap as narrow as this crystal's is often half the real one, or less."]}, "run_times": {"this_property": ["Our DFT code, r²SCAN single point, 2 runs (12 atoms): 32 s (3×3×3 k-mesh) and 72 s (108 k-points) on 4 vCPUs (Intel Xeon).", "Our DFT code, r²SCAN single point with band energies, 4 runs (12 atoms): from 21 s (60 k-points, bands at 4 k-points) to 75 s (4×4×4 k-mesh, bands at 94 k-points) on 4 vCPUs, summing to 2.6 min.", "Our DFT code, HSE06 single point (12 atoms, 36 k-points): 1.7 min on 16 vCPUs (AMD EPYC).", "Our DFT code, HSE06 single point with band energies (12 atoms, 36 k-points, bands at 5 k-points): 4.6 min on 16 vCPUs (Intel Xeon).", "Our DFT code, r²SCAN DFPT permittivity and Born charges with their ground state (12 atoms, 3×3×3 k-mesh): 14 min on 4 vCPUs (AMD EPYC 9R45).", "Our DFT code, r²SCAN DFPT Γ-point phonons with their ground state (12 atoms, 3×3×3 k-mesh): 3.7 min on one H100 GPU.", "pydefect, finite-size charge corrections, 12 runs: 2 to 4 s each on 4 vCPUs, summing to 34 s.", "Its runs, timed or not, include those on the perfect crystal, and the semilocal search for the defect's structures."]}}